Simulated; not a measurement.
{"material": "amorphous La₅₈Hf₄₂ oxide", "nominal_atomic_percent": {"Hf": 15.5, "La": 21.4, "O": 63.1}, "how_its_cells_were_made": "The learned potential PET-MAD-S 1.6 cooled 6 melts of about 102 atoms (starting temperature 4300 to 4500 K) at 95 to 99 K/ps, with its pressure corrected to DFT's, to 45% of their starting temperature, and then to 300 K in a few ps. VASP, in r²SCAN+rVV10 without spin, then relaxed each glass's atoms and volume at 0 K. Springs kept the hot anions from pairing. So fast a quench leaves more disorder than a real glass has, and the composition may really crystallise or unmix.", "cell": "Number 4 of 6. One cell's values scatter about the glass's.", "atoms_in_the_cell": {"Hf": 16, "La": 22, "O": 65}, "structure": {"method": "A learned potential's quench, last relaxed in r²SCAN+rVV10 by our DFT code.", "cubic_cell_side_angstrom": 11.687, "positions_angstrom": {"Hf": [[5.74, 0.43, 9.22], [10.03, 10.8, 5.19], [1.86, 7.83, 10.8], [9.22, 5.01, 2.75], [6.11, 5.09, 2.09], [3.04, 2.31, 8.28], [0.35, 2.46, 10.48], [3.86, 10.76, 6.25], [2.95, 6.8, 2.09], [7.27, 6.27, 8.67], [2.14, 5.4, 7.64], [6.82, 3.29, 7.75], [4.45, 11.32, 3.19], [2.33, 8.01, 5.66], [11.25, 11.12, 11.18], [10.58, 5.82, 8.94]], "La": [[9.46, 0.54, 8.26], [7.03, 9.87, 6.48], [5.57, 8.16, 0.2], [5.77, 6.58, 5.31], [4.65, 4.86, 10.67], [10.04, 7.38, 5.82], [7.36, 11.38, 0.48], [3.05, 2.53, 1.69], [0.16, 9.56, 7.98], [9.71, 8.07, 11.46], [1.18, 1.0, 5.4], [8.44, 3.3, 10.97], [4.35, 8.24, 8.37], [7.37, 1.2, 4.11], [0.53, 9.42, 3.02], [10.47, 1.77, 2.71], [9.52, 3.52, 5.94], [1.01, 4.54, 4.44], [0.31, 5.31, 0.65], [4.47, 2.86, 5.15], [7.97, 8.71, 3.04], [3.07, 11.15, 11.12]], "O": [[4.93, 10.61, 7.99], [10.29, 5.42, 4.5], [11.45, 11.53, 3.84], [10.66, 10.14, 1.04], [10.92, 3.91, 2.07], [7.33, 11.69, 8.04], [9.07, 5.6, 7.52], [5.91, 10.32, 2.27], [7.1, 1.4, 10.46], [7.55, 6.09, 3.25], [3.61, 6.6, 6.69], [2.39, 7.9, 3.69], [6.26, 6.05, 0.39], [6.84, 4.35, 9.59], [3.13, 0.94, 6.74], [10.73, 4.11, 10.49], [3.58, 8.9, 10.66], [7.75, 9.01, 0.51], [4.81, 3.85, 1.08], [6.68, 7.87, 7.64], [5.53, 10.84, 10.78], [9.46, 9.7, 6.77], [10.97, 7.49, 7.97], [8.88, 3.16, 3.75], [1.22, 6.32, 5.94], [5.02, 1.53, 3.13], [2.6, 3.66, 6.51], [2.07, 5.1, 2.41], [5.41, 11.5, 5.14], [2.81, 10.87, 4.43], [2.26, 6.99, 9.01], [10.29, 1.31, 10.71], [3.81, 1.2, 9.82], [1.4, 7.91, 1.19], [9.98, 6.52, 1.53], [1.13, 1.89, 8.79], [2.39, 2.55, 3.87], [8.71, 2.77, 8.2], [1.61, 3.46, 11.62], [7.86, 4.11, 1.43], [4.52, 8.83, 5.7], [8.48, 0.94, 1.99], [8.82, 6.49, 9.99], [1.03, 9.8, 10.49], [5.2, 2.2, 7.98], [11.43, 2.71, 4.89], [11.37, 11.51, 6.8], [0.47, 8.91, 5.5], [6.95, 2.85, 5.81], [11.64, 6.88, 10.56], [2.46, 9.48, 7.19], [7.65, 7.95, 5.14], [1.01, 0.81, 11.6], [5.6, 6.86, 9.77], [10.11, 9.0, 3.88], [8.12, 10.66, 4.41], [6.31, 5.15, 7.16], [3.14, 4.18, 8.99], [9.26, 0.96, 5.64], [10.13, 10.35, 9.74], [3.24, 0.02, 1.64], [4.9, 7.02, 2.38], [3.12, 6.45, 0.05], [0.26, 4.75, 7.97], [5.1, 4.68, 3.95]]}}, "density": {"method": "The volume that VASP's r²SCAN+rVV10 gave after the learned potential's quench.", "known_error": "It was 4% from the measured density (root mean square) in 45 oxide glasses and dense films.", "g_per_cm3": 7.23}, "thermal_conductivity": {"method": "Calculated by the harmonic theory of Allen and Feldman, in r²SCAN+rVV10 without spin, by our plane-wave PAW DFT code. That relaxed the cell's atoms again at its volume, to 0.003 eV/Å, and found its force constants by perturbation theory, at 500 eV and Γ. They were interpolated to 4×4×4 wavevectors, with the long-ranged forces of the Born charges. A mode's diffusivity sums its couplings to the others by the heat flux, and we gave that sum's delta function a Gaussian's standard deviation of 0.87 meV, which is four spacings of the lower half of the modes. The modes have Bose–Einstein statistics, and the structure is frozen at every temperature. Anharmonicity, the long free paths of sound waves, any electrons' heat and a film's interfaces are left out.", "known_error": "It usually reads low, and it failed its check on films. For about 55 bulk oxide glasses at room temperature, it gave a median 0.8 of the measured value, and 0.65 to 1.1 for eight in ten. About a quarter of those were measured as diffusivities, which we multiplied by our own heat capacities. For 19 oxide and nitride films the median was 0.8 too, but that range was 0.5 to 1.6, and it predicted the changes between one laboratory's films no better than assuming none. In–Zn and In–Ga–Zn oxides read 0.45 to 0.75, and no oxide of Hf or Zr could be checked. Other temperatures are nearly unchecked, and the cold values can be much lower still, as Si₃N₄'s was at 100 K.", "at_300_k_w_per_m_k": 0.707, "along_x_y_and_z_at_300_k_w_per_m_k": [0.721, 0.718, 0.682], "by_temperature_w_per_m_k": {"100 K": 0.403, "150 K": 0.527, "200 K": 0.611, "250 K": 0.668, "300 K": 0.707, "400 K": 0.753, "500 K": 0.778, "600 K": 0.792}}, "dielectric_response": {"method": "Perturbation theory in r²SCAN+rVV10 by our DFT code, on a shifted 2×2×2 mesh, with the ions' part from the harmonic modes at Γ. One soft mode can dominate that part in a cell.", "known_error": "These weren't themselves checked against measurements. In 356 oxide cells both constants were a median 2% above those of a method in VASP, whose static constant erred by about 25% against measured oxides. That one was 1.6 to 1.8 times too high for five of nine films with much La or Zr, and only 0.4 to 0.6 of the four highest measured constants, those of Nb₂O₅, SrTa₂O₆, LaLuO₃ and a bismuth borate.", "electronic_dielectric_constant": 4.13, "static_dielectric_constant": 23.2, "mean_born_charges_e": {"Hf": 4.66, "La": 4.14, "O": -2.55}}, "run_times": ["r²SCAN+rVV10 relaxation, perturbation theory with a field and Allen–Feldman sums in our DFT code (103 atoms): 915 s on 16 vCPUs (AMD EPYC)."]}